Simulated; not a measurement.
{"material": "Tl(0001) on Ni₂Si(100) (Co₂Si structure)", "family": "metal films on silicides and a germanide", "design": {"metal": "Tl(0001)", "substrate": "Ni2Si(100)"}, "interface": "Tl(0001) on Ni₂Si(100) (Co₂Si structure)", "metal_structure": "hcp", "model": "A clean film on a clean face, at 0 K. It is strained to a common cell with at least six of its atoms to a layer, and never to a smaller one or a multiple of that, even where the two lattices match, so it usually meets the face at many different sites. The work of adhesion is the work to part them, or twice the metal's surface energy if that is less. The contact angle follows from it by the Young–Dupré equation.", "method": "r²SCAN+rVV10 with PAW at 450 eV, in the DFT code. The learned potential PET-MAD searched for the face's reconstruction and the film's placing, and DFT relaxed the lowest that it found, with the ceramic's lower half held and the film's outer layers rigid. There is no dipole correction. Each material's crystal and surface energy, and an insulator's band edges, were calculated once beforehand, and aren't among this design's timed runs.", "check_against_measurements": {"summary": "No measurement of wetting was found for these crystals, so the values are unchecked. On insulating oxides and halides, the same method's changes were 0.73 J/m² off, against 0.84 for predicting none.", "properties": {}}, "work_of_adhesion_J_per_m2": 0.94, "work_to_part_J_per_m2": 1.76, "work_to_part_before_sides_relax_J_per_m2": 1.98, "work_to_part_by_PET_MAD_J_per_m2": 1.45, "given_back_as_sides_relax_J_per_m2": {"film": 0.13, "ceramic": 0.1}, "contact_angle_degrees": 0, "metal_surface_energy_J_per_m2": 0.47, "ceramic_surface_energy_mean_of_both_faces_J_per_m2": 2.29, "first_layer_above_highest_ceramic_atom_angstrom": 1.93, "first_layer_to_nearest_ceramic_atom": {"Tl–Ni": {"least_angstrom": 2.56, "mean_angstrom": 2.72, "film_atoms": 10, "film_atoms_near_the_least": 10, "near_means_within_angstrom": 0.35}, "Tl–Si": {"least_angstrom": 2.88, "mean_angstrom": 3.18, "film_atoms": 10, "film_atoms_near_the_least": 8, "near_means_within_angstrom": 0.35}}, "in_the_top_angstrom_of_a_cell_of_the_bare_face": "2 Ni and 2 Si", "area_angstrom2": 103.4, "film_principal_strains": [0.0511, -0.0673], "angle_as_laid_between_film_shortest_in_plane_bond_and_face_shortest_repeat_degrees": 25.3, "k_mesh": [4, 2, 1], "crystals": ["Ni₂Si is indexed in Pnma, with a = 4.908 Å, b = 3.693 Å, c = 6.997 Å, as DFT relaxed it. It started from the Crystallography Open Database's entry 2310985, which PET-MAD relaxed first."], "structure_relaxed_by_PET_MAD": {"cell_angstrom": [[0.0, 6.997, 0.0], [-14.773, 0.0, 0.0], [0.0, 0.0, 30.713]], "elements": ["Ni", "Ni", "Ni", "Ni", "Ni", "Ni", "Ni", "Ni", "Si", "Si", "Si", "Si", "Si", "Si", "Si", "Si", "Ni", "Ni", "Ni", "Ni", "Ni", "Ni", "Ni", "Ni", "Ni", "Ni", "Ni", "Ni", "Ni", "Ni", "Ni", "Ni", "Si", "Si", "Si", "Si", "Si", "Si", "Si", "Si", "Ni", "Ni", "Ni", "Ni", "Ni", "Ni", "Ni", "Ni", "Ni", "Ni", "Ni", "Ni", "Ni", "Ni", "Ni", "Ni", "Si", "Si", "Si", "Si", "Si", "Si", "Si", "Si", "Ni", "Ni", "Ni", "Ni", "Ni", "Ni", "Ni", "Ni", "Ni", "Ni", "Ni", "Ni", "Ni", "Ni", "Ni", "Ni", "Si", "Si", "Si", "Si", "Si", "Si", "Si", "Si", "Ni", "Ni", "Ni", "Ni", "Ni", "Ni", "Ni", "Ni", "Tl", "Tl", "Tl", "Tl", "Tl", "Tl", "Tl", "Tl", "Tl", "Tl", "Tl", "Tl", "Tl", "Tl", "Tl", "Tl", "Tl", "Tl", "Tl", "Tl", "Tl", "Tl", "Tl", "Tl", "Tl", "Tl", "Tl", "Tl", "Tl", "Tl", "Tl", "Tl", "Tl", "Tl", "Tl", "Tl", "Tl", "Tl", "Tl", "Tl"], "positions_angstrom": [[-10.159, 2.156, 5.5], [-6.466, 2.156, 5.5], [-2.773, 2.156, 5.5], [-13.852, 2.156, 5.5], [-10.159, 6.636, 6.156], [-6.466, 6.636, 6.156], [-2.772, 6.636, 6.156], [-13.852, 6.636, 6.156], [-10.159, 4.346, 6.143], [-6.465, 4.346, 6.143], [-2.772, 4.346, 6.143], [-13.852, 4.346, 6.143], [-8.312, 0.926, 6.118], [-4.619, 0.926, 6.118], [-0.926, 0.926, 6.118], [-12.006, 0.926, 6.118], [-8.312, 3.131, 6.807], [-4.619, 3.131, 6.807], [-0.926, 3.131, 6.807], [-12.005, 3.131, 6.807], [-8.312, 5.539, 7.31], [-4.619, 5.539, 7.31], [-0.926, 5.539, 7.31], [-12.005, 5.539, 7.31], [-10.158, 1.484, 7.817], [-6.465, 1.484, 7.817], [-2.772, 1.484, 7.817], [-13.851, 1.484, 7.817], [-10.157, 3.96, 8.434], [-6.464, 3.96, 8.434], [-2.771, 3.96, 8.434], [-13.851, 3.96, 8.434], [-10.159, 6.26, 8.528], [-6.465, 6.26, 8.528], [-2.772, 6.26, 8.528], [-13.852, 6.26, 8.528], [-8.31, 2.696, 9.004], [-4.617, 2.696, 9.004], [-0.924, 2.696, 9.004], [-12.004, 2.696, 9.004], [-8.312, 0.438, 9.233], [-4.618, 0.438, 9.233], [-0.925, 0.438, 9.233], [-12.005, 0.438, 9.233], [-8.31, 4.945, 9.813], [-4.616, 4.945, 9.813], [-0.923, 4.945, 9.813], [-12.003, 4.945, 9.813], [-10.162, 1.98, 10.265], [-6.462, 1.984, 10.264], [-2.775, 1.969, 10.266], [-13.846, 1.98, 10.267], [-10.156, 6.523, 10.838], [-6.466, 6.527, 10.829], [-2.768, 6.514, 10.848], [-13.848, 6.522, 10.829], [-10.158, 4.246, 10.999], [-6.462, 4.253, 11.003], [-2.77, 4.237, 10.978], [-13.845, 4.246, 11.005], [-8.308, 0.709, 11.542], [-4.617, 0.713, 11.537], [-0.921, 0.702, 11.538], [-12.005, 0.711, 11.547], [-8.309, 3.011, 11.607], [-4.618, 3.009, 11.62], [-0.924, 3.006, 11.602], [-12.003, 3.002, 11.633], [-8.308, 5.481, 12.268], [-4.635, 5.488, 12.254], [-0.898, 5.478, 12.27], [-12.01, 5.473, 12.245], [-10.146, 1.397, 12.772], [-6.462, 1.39, 12.769], [-2.763, 1.382, 12.772], [-13.872, 1.386, 12.778], [-10.15, 3.84, 13.237], [-6.464, 3.841, 13.242], [-2.762, 3.841, 13.211], [-13.859, 3.831, 13.247], [-10.157, 6.065, 13.748], [-6.46, 6.064, 13.766], [-2.767, 6.063, 13.706], [-13.85, 6.048, 13.789], [-8.303, 2.596, 13.865], [-4.597, 2.626, 13.892], [-0.944, 2.574, 13.861], [-12.003, 2.616, 13.91], [-8.302, 0.331, 14.103], [-4.618, 0.344, 14.095], [-0.931, 0.313, 14.131], [-12.006, 0.324, 14.023], [-8.309, 4.821, 14.657], [-4.597, 4.832, 14.609], [-0.948, 4.783, 14.65], [-11.992, 4.831, 14.595], [-9.414, 10.195, 16.534], [-9.16, 6.658, 16.646], [-12.183, 4.758, 17.15], [-12.062, 8.094, 16.574], [-15.009, 6.392, 16.703], [-17.782, 4.197, 16.609], [-14.806, 9.841, 16.582], [-17.879, 7.78, 16.297], [-6.289, 4.828, 16.65], [-6.357, 8.437, 16.15], [-7.709, 11.435, 19.593], [-7.676, 7.977, 19.506], [-10.579, 5.916, 19.657], [-10.692, 9.372, 19.546], [-13.618, 7.196, 19.58], [-16.611, 5.17, 19.6], [-13.737, 10.649, 19.759], [-16.62, 8.632, 19.446], [-19.542, 6.537, 19.475], [-19.542, 10.029, 19.52], [-9.85, 10.852, 22.455], [-9.85, 7.354, 22.455], [-12.805, 5.255, 22.455], [-12.805, 8.754, 22.455], [-15.76, 6.654, 22.455], [-18.714, 4.556, 22.455], [-15.76, 10.153, 22.455], [-18.714, 8.054, 22.455], [-6.896, 5.955, 22.455], [-6.896, 9.453, 22.455], [-7.881, 11.086, 25.214], [-7.881, 7.587, 25.214], [-10.835, 5.488, 25.214], [-10.835, 8.987, 25.214], [-13.79, 6.888, 25.214], [-16.744, 4.789, 25.214], [-13.79, 10.386, 25.214], [-16.744, 8.287, 25.214], [-19.699, 6.188, 25.214], [-19.699, 9.686, 25.214]]}, "structure_relaxed_by_DFT": {"cell_angstrom": [[0.0, 6.997, 0.0], [-14.773, 0.0, 0.0], [0.0, 0.0, 30.713]], "elements": ["Ni", "Ni", "Ni", "Ni", "Ni", "Ni", "Ni", "Ni", "Si", "Si", "Si", "Si", "Si", "Si", "Si", "Si", "Ni", "Ni", "Ni", "Ni", "Ni", "Ni", "Ni", "Ni", "Ni", "Ni", "Ni", "Ni", "Ni", "Ni", "Ni", "Ni", "Si", "Si", "Si", "Si", "Si", "Si", "Si", "Si", "Ni", "Ni", "Ni", "Ni", "Ni", "Ni", "Ni", "Ni", "Ni", "Ni", "Ni", "Ni", "Ni", "Ni", "Ni", "Ni", "Si", "Si", "Si", "Si", "Si", "Si", "Si", "Si", "Ni", "Ni", "Ni", "Ni", "Ni", "Ni", "Ni", "Ni", "Ni", "Ni", "Ni", "Ni", "Ni", "Ni", "Ni", "Ni", "Si", "Si", "Si", "Si", "Si", "Si", "Si", "Si", "Ni", "Ni", "Ni", "Ni", "Ni", "Ni", "Ni", "Ni", "Tl", "Tl", "Tl", "Tl", "Tl", "Tl", "Tl", "Tl", "Tl", "Tl", "Tl", "Tl", "Tl", "Tl", "Tl", "Tl", "Tl", "Tl", "Tl", "Tl", "Tl", "Tl", "Tl", "Tl", "Tl", "Tl", "Tl", "Tl", "Tl", "Tl", "Tl", "Tl", "Tl", "Tl", "Tl", "Tl", "Tl", "Tl", "Tl", "Tl"], "positions_angstrom": [[-10.159, 2.156, 5.5], [-6.466, 2.156, 5.5], [-2.773, 2.156, 5.5], [-13.852, 2.156, 5.5], [-10.159, 6.636, 6.156], [-6.466, 6.636, 6.156], [-2.772, 6.636, 6.156], [-13.852, 6.636, 6.156], [-10.159, 4.346, 6.143], [-6.465, 4.346, 6.143], [-2.772, 4.346, 6.143], [-13.852, 4.346, 6.143], [-8.312, 0.926, 6.118], [-4.619, 0.926, 6.118], [-0.926, 0.926, 6.118], [-12.006, 0.926, 6.118], [-8.312, 3.131, 6.807], [-4.619, 3.131, 6.807], [-0.926, 3.131, 6.807], [-12.005, 3.131, 6.807], [-8.312, 5.539, 7.31], [-4.619, 5.539, 7.31], [-0.926, 5.539, 7.31], [-12.005, 5.539, 7.31], [-10.158, 1.484, 7.817], [-6.465, 1.484, 7.817], [-2.772, 1.484, 7.817], [-13.851, 1.484, 7.817], [-10.157, 3.96, 8.434], [-6.464, 3.96, 8.434], [-2.771, 3.96, 8.434], [-13.851, 3.96, 8.434], [-10.159, 6.26, 8.528], [-6.465, 6.26, 8.528], [-2.772, 6.26, 8.528], [-13.852, 6.26, 8.528], [-8.31, 2.696, 9.004], [-4.617, 2.696, 9.004], [-0.924, 2.696, 9.004], [-12.004, 2.696, 9.004], [-8.312, 0.438, 9.233], [-4.618, 0.438, 9.233], [-0.925, 0.438, 9.233], [-12.005, 0.438, 9.233], [-8.31, 4.945, 9.813], [-4.616, 4.945, 9.813], [-0.923, 4.945, 9.813], [-12.003, 4.945, 9.813], [-10.16, 2.047, 10.28], [-6.464, 2.047, 10.281], [-2.772, 2.043, 10.282], [-13.847, 2.045, 10.282], [-10.158, 6.557, 10.817], [-6.466, 6.558, 10.821], [-2.768, 6.555, 10.818], [-13.85, 6.554, 10.816], [-10.162, 4.305, 11.046], [-6.464, 4.307, 11.036], [-2.769, 4.305, 11.03], [-13.847, 4.303, 11.047], [-8.311, 0.764, 11.499], [-4.613, 0.766, 11.498], [-0.923, 0.759, 11.495], [-12.006, 0.758, 11.515], [-8.313, 3.064, 11.619], [-4.617, 3.062, 11.622], [-0.922, 3.059, 11.62], [-12.004, 3.049, 11.641], [-8.318, 5.56, 12.28], [-4.619, 5.568, 12.267], [-0.913, 5.56, 12.281], [-12.006, 5.539, 12.249], [-10.142, 1.388, 12.767], [-6.459, 1.375, 12.759], [-2.763, 1.366, 12.77], [-13.876, 1.375, 12.772], [-10.153, 3.856, 13.253], [-6.468, 3.854, 13.232], [-2.764, 3.852, 13.225], [-13.861, 3.847, 13.248], [-10.156, 6.074, 13.791], [-6.458, 6.073, 13.774], [-2.773, 6.061, 13.775], [-13.853, 6.06, 13.813], [-8.306, 2.613, 13.857], [-4.602, 2.637, 13.872], [-0.942, 2.593, 13.861], [-12.009, 2.625, 13.905], [-8.297, 0.352, 14.122], [-4.617, 0.364, 14.124], [-0.936, 0.336, 14.159], [-12.005, 0.344, 14.035], [-8.294, 4.814, 14.672], [-4.616, 4.814, 14.622], [-0.945, 4.787, 14.667], [-12.002, 4.829, 14.604], [-9.364, 10.156, 16.584], [-9.162, 6.619, 16.664], [-12.17, 4.711, 17.156], [-12.06, 8.065, 16.594], [-14.99, 6.425, 16.71], [-17.758, 4.324, 16.633], [-14.816, 9.867, 16.586], [-17.826, 7.919, 16.279], [-6.296, 4.748, 16.675], [-6.369, 8.379, 16.107], [-7.727, 11.393, 19.585], [-7.711, 7.967, 19.47], [-10.568, 5.868, 19.626], [-10.754, 9.321, 19.518], [-13.618, 7.117, 19.54], [-16.681, 5.077, 19.569], [-13.803, 10.599, 19.702], [-16.637, 8.525, 19.418], [-19.599, 6.486, 19.438], [-19.567, 9.958, 19.475], [-9.846, 10.88, 22.334], [-9.846, 7.382, 22.334], [-12.8, 5.283, 22.334], [-12.8, 8.781, 22.334], [-15.755, 6.682, 22.334], [-18.71, 4.583, 22.334], [-15.755, 10.181, 22.334], [-18.71, 8.082, 22.334], [-6.891, 5.983, 22.334], [-6.891, 9.481, 22.334], [-7.876, 11.114, 25.092], [-7.876, 7.615, 25.092], [-10.831, 5.516, 25.092], [-10.831, 9.014, 25.092], [-13.785, 6.916, 25.092], [-16.74, 4.816, 25.092], [-13.785, 10.414, 25.092], [-16.74, 8.315, 25.092], [-19.694, 6.216, 25.092], [-19.694, 9.714, 25.092]]}, "work_of_adhesion_is_capped": "The calculated work to part is larger than the metal's own work of cohesion, so the work of adhesion is the latter. The work to part is the interface's, and a margin of under about 0.1 J/m² doesn't settle which would break first.", "run_times": ["search of a film's placings with PET-MAD (136 atoms): 80 s on 16 vCPUs (AMD EPYC).", "r²SCAN+rVV10 relaxation of a slab, 5 runs (40 to 136 atoms): 114 to 740 s each on 16 vCPUs (Intel Xeon)."]}